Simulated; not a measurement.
{"formula": "Ca8IrGa2", "space_group": "C2/m", "property": "electric field gradients and quadrupole couplings", "method": {"name": "r²SCAN", "program": "dft", "known_error": "These runs use's own PAW data, which differ from the ground state's."}, "notes": ["The gradients are for atoms at rest. Vzz is the tensor's principal value of largest size. A coupling is the size of eQVzz/h, for the isotope's tabulated quadrupole moment Q (Stone, IAEA, INDC(NDS)-0833, 2021). A site's number counts its element's sites in the structure's order.", "Spin–orbit coupling is left out, which can move the gradients at and beside Ir. In our tests it moved some heavy elements' by next to nothing, and Bi's in Bi₂Se₃ by over half."], "caution": "Some of these results are doubtful; see the notes after them.", "values": {"sites": {"Ca1": {"Vzz_1e21_V_per_m2": -2.7, "asymmetry": 0.84, "isotope": "43Ca", "quadrupole_coupling_size_MHz": 2.66, "highest_NQR_line_MHz": 0.527}, "Ca2": {"Vzz_1e21_V_per_m2": -1.15, "asymmetry": 0.28, "isotope": "43Ca", "quadrupole_coupling_size_MHz": 1.13, "highest_NQR_line_MHz": 0.24}, "Ca3": {"Vzz_1e21_V_per_m2": 0.83, "asymmetry": 0.03, "isotope": "43Ca", "quadrupole_coupling_size_MHz": 0.817, "highest_NQR_line_MHz": 0.175}, "Ca4": {"Vzz_1e21_V_per_m2": 1.94, "asymmetry": 0.1, "isotope": "43Ca", "quadrupole_coupling_size_MHz": 1.91, "highest_NQR_line_MHz": 0.409}, "Ir": {"Vzz_1e21_V_per_m2": 6.94, "asymmetry": 0.17, "Vzz_axis": "at 24° to its shortest bond (to Ca)", "isotope": "191Ir", "quadrupole_coupling_size_MHz": 137, "highest_NQR_line_MHz": 68.8}, "Ga": {"Vzz_1e21_V_per_m2": -5.09, "asymmetry": 0.72, "isotope": "69Ga", "quadrupole_coupling_size_MHz": 21.0, "highest_NQR_line_MHz": 11.4}}}, "structure": {"cell": {"a": 18.282, "b": 5.236, "c": 7.078, "beta": 107.77}, "sites": [["Ca", "4i", 0.0937, 0, 0.4208], ["Ca", "4i", 0.1553, 0, 0.9548], ["Ca", "4i", 0.2911, 0, 0.6981], ["Ca", "4i", 0.4722, 0, 0.1981], ["Ir", "2a", 0, 0, 0], ["Ga", "4i", 0.3168, 0, 0.2911]], "relaxed_in": "r²SCAN", "starting_structure": "a calculated one from the Alexandria database"}, "ground_state": {"method": "r²SCAN", "program": "dft", "energy_above_hull_meV_per_atom": 46, "magnetic_order": "none"}, "notes_on_the_results": {"notes": ["By Löwdin's projections in the DFT code, Ir's d orbitals hold 8.36 electrons, and dxy + dx²−y² − (dxz + dyz)/2 − dz² is −0.02, with z along the axis of Vzz. These counts move charge from anions to cations, so they compare only between sites with like neighbours, and to about 0.03 electron. A positive imbalance makes Vzz more positive, but uneven p orbitals, which aren't counted, often outweigh it.", "The gradient at Ir is less sure than the known error says.", "At Ca1, Ca2, Ca3, Ca4 and Ga, a coarser mesh of k-points may change the gradient by up to a quarter, or by 0.04 × 10²¹ V/m² where it is small.", "Where the asymmetry is near 1, Vzz's sign and axis say little."]}, "run_times": {"this_property": ["r²SCAN single point with electric field gradients (11 atoms, 648 k-points): 88 s on 4 vCPUs (Intel Xeon).", "r²SCAN single point with electric field gradients on a coarser k-mesh as a check (11 atoms, 315 k-points): 94 s on 4 vCPUs (Intel Xeon).", "r²SCAN single point (11 atoms, 315 k-points): 10 s on 16 vCPUs (AMD EPYC).", "Together these used 15 vCPU-minutes."]}}